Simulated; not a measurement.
{"formula": "Pr3PtI3", "space_group": "I4_132", "property": "Bader charges", "method": {"name": "r²SCAN+rVV10, with Bader's analysis of the density", "program": "our DFT code", "known_error": "In our tests on ten compounds of lanthanides with 4f in the core, our DFT code's charge on the lanthanide was 0.03 to 0.08 e higher than VASP's, and no other element's differed by more."}, "notes": ["A Bader charge is not an oxidation state: in a salt it's usually smaller, and in an alloy it also counts how the atoms share the space.", "Our own script averages the atoms' charges, and gives any maximum of the density on a bond between two like atoms of a non-metal or metalloid to those atoms.", "Electrons between the atoms, as in an electride, count as an atom's unless the density has a maximum there.", "The values leave out spin–orbit coupling.", "The remaining notes are on the crystal's structure and ground state.", "Pr is calculated as trivalent, with its 4f electrons held in the core, so their moment and levels are left out. Its PAW file is pslibrary's, regenerated with an added f projector that was set by agreement with VASP.", "The ground state's values with spin–orbit coupling are our DFT code's without it, plus the changes that VASP finds in r²SCAN, since our DFT code can't add it with our PAW files that hold 4f electrons in the core."], "structure": {"cell": {"a": 12.504}, "sites": [["Pr", "24g", 0.125, 0.1063, 0.3563], ["Pt", "8a", 0.125, 0.125, 0.125], ["I", "24h", 0.125, 0.3859, 0.8641]], "relaxed_in": "r²SCAN+rVV10", "starting_structure": "a calculated one from the Materials Project"}, "values": {"mean_charges_e": {"Pr": 1.56, "Pt": -2.41, "I": -0.76}, "mean_basin_volumes_Å3": {"Pr": 22.9, "Pt": 37.8, "I": 45.8}}, "ground_state": {"method": "r²SCAN+rVV10", "program": "our DFT code", "energy_above_hull_meV_per_atom": 0, "magnetic_order_without_4f_moments": "none"}, "notes_on_the_results": {"notes": ["The remaining notes are on the crystal's structure and ground state.", "The crystal's relaxation began in space group I4_122 with 28 atoms in the primitive cell, and ended within 0.03 Å of the higher symmetry of space group I4_132."]}, "run_times": {"this_property": ["Our DFT code, r²SCAN+rVV10 single point with Bader charges (28 atoms, 96 k-points): 1.7 min on 16 vCPUs (AMD EPYC)."]}}